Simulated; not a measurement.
{"formula": "Ba2CuTeO6", "space_group": "C2/m", "property": "cell", "units": {"volume": "Å³ per atom", "a": "Å", "b": "Å", "c": "Å", "β": "degrees"}, "notes": ["A calculated cell leaves out zero-point and thermal expansion, unless its method names them.", "The starting structure is a calculated one from the Open Quantum Materials Database, with 20 atoms in the primitive cell.", "The ground states with a U are in r²SCAN+U (U = 3 eV on Cu).", "Each ground state has the lowest of a few collinear magnetic orders, which needn't be the real crystal's.", "A method without structure_from relaxed the crystal itself. Its time sums all of its runs on this crystal, with any search of magnetic orders. A method with structure_from starts from that ground state, whose runs its time leaves out, and so does one with relaxed_again_from, which then relaxes the crystal by its own method. Runs on elements and free atoms, which many crystals share, are mostly left out too. Machines differ, so like runs' times can differ severalfold. K-points are counted before symmetry."], "caution": "Some of these results are doubtful; see the notes after them.", "calculated": {"the local density approximation": [{"method": "LDA", "program": "our DFT code", "values": {"volume": 13.49, "a": 10.05, "b": 5.623, "c": 10.046, "β": 108.14}, "magnetic_order": "antiferromagnetic", "vCPU_hours": 6.0, "longest_run": "Our DFT code, LDA single point with band energies (40 atoms, 240 k-points, bands at 171 k-points, spin-polarised): 4.5 min on 16 vCPUs (Intel Xeon)"}], "GGAs": [{"method": "AM05", "program": "VASP 6.6.1", "values": {"volume": 14.3, "a": 10.368, "b": 5.676, "c": 10.179, "β": 107.29}, "magnetic_order": "antiferromagnetic"}, {"method": "BLYP", "program": "our DFT code", "caution": "Some of these results are doubtful; see the notes after them.", "values": {"volume": 16.1, "a": 11.195, "b": 5.77, "c": 10.295, "β": 104.48}, "magnetic_order": "antiferromagnetic", "vCPU_hours": 2.9, "longest_run": "Our DFT code, BLYP single point with band energies (40 atoms, 72 k-points, bands at 134 k-points, spin-polarised): 1.7 min on 16 vCPUs (AMD EPYC)"}, {"method": "PBE", "program": "VASP 6.6.1", "caution": "Some of these results are doubtful; see the notes after them.", "values": {"volume": 15.14, "a": 10.751, "b": 5.717, "c": 10.233, "β": 105.67}, "magnetic_order": "antiferromagnetic"}, {"method": "PBE", "program": "our DFT code", "caution": "Some of these results are doubtful; see the notes after them.", "values": {"volume": 15.16, "a": 10.758, "b": 5.716, "c": 10.238, "β": 105.66}, "magnetic_order": "antiferromagnetic", "vCPU_hours": 2.6, "longest_run": "Our DFT code, PBE single point (40 atoms, 96 k-points, spin-polarised): 82 s on 16 vCPUs (Intel Xeon)"}, {"method": "PBEsol", "program": "our DFT code", "values": {"volume": 14.06}, "magnetic_order": "antiferromagnetic", "vCPU_hours": 6.7, "longest_run": "Our DFT code, PBEsol single point with band energies (40 atoms, 96 k-points, bands at 155 k-points, spin-polarised): 3.5 min on 16 vCPUs (AMD EPYC)"}, {"method": "PBEsol", "program": "VASP 6.6.1", "values": {"volume": 14.09, "a": 10.258, "b": 5.677, "c": 10.153, "β": 107.65}, "magnetic_order": "antiferromagnetic"}, {"method": "revPBE", "program": "our DFT code", "caution": "Some of these results are doubtful; see the notes after them.", "values": {"volume": 15.8, "a": 11.056, "b": 5.75, "c": 10.281, "β": 104.75}, "magnetic_order": "antiferromagnetic", "vCPU_hours": 3.3, "longest_run": "Our DFT code, revPBE single point with band energies (40 atoms, 72 k-points, bands at 134 k-points, spin-polarised): 3.0 min on 16 vCPUs (Intel Xeon)"}, {"method": "RPBE", "program": "our DFT code", "caution": "Some of these results are doubtful; see the notes after them.", "values": {"volume": 16.02, "a": 11.142, "b": 5.766, "c": 10.312, "β": 104.64}, "magnetic_order": "antiferromagnetic", "vCPU_hours": 2.3, "longest_run": "Our DFT code, RPBE single point with band energies (40 atoms, 72 k-points, bands at 134 k-points, spin-polarised): 96 s on 16 vCPUs (AMD EPYC)"}], "GGAs with dispersion forces": [{"method": "BEEF-vdW", "program": "VASP 6.6.1", "caution": "Some of these results are doubtful; see the notes after them.", "values": {"volume": 15.33, "a": 10.78, "b": 5.747, "c": 10.277, "β": 105.66}, "magnetic_order": "antiferromagnetic"}, {"method": "optB86b-vdW", "program": "VASP 6.6.1", "values": {"volume": 14.33, "a": 10.301, "b": 5.721, "c": 10.202, "β": 107.58}, "magnetic_order": "antiferromagnetic"}, {"method": "optB88-vdW", "program": "VASP 6.6.1", "values": {"volume": 14.57, "a": 10.392, "b": 5.739, "c": 10.232, "β": 107.19}, "magnetic_order": "antiferromagnetic"}, {"method": "PBE+D3", "program": "our DFT code", "values": {"volume": 14.47, "a": 10.396, "b": 5.71, "c": 10.189, "β": 106.95}, "magnetic_order": "antiferromagnetic", "vCPU_hours": 2.2, "longest_run": "Our DFT code, PBE+D3 relaxation (40 atoms, 40 k-points, spin-polarised, 6 steps): 1.9 min on 16 vCPUs (Intel Xeon)"}, {"method": "rev-vdW-DF2", "program": "VASP 6.6.1", "values": {"volume": 14.41, "a": 10.338, "b": 5.722, "c": 10.206, "β": 107.36}, "magnetic_order": "antiferromagnetic"}, {"method": "revPBE+D3", "program": "our DFT code", "values": {"volume": 14.53, "a": 10.412, "b": 5.721, "c": 10.199, "β": 106.88}, "magnetic_order": "antiferromagnetic", "vCPU_hours": 2.5, "longest_run": "Our DFT code, revPBE+D3 single point with band energies (40 atoms, 96 k-points, bands at 101 k-points, spin-polarised): 73 s on 16 vCPUs (AMD EPYC)"}, {"method": "rVV10", "program": "VASP 6.6.1", "values": {"volume": 14.89, "a": 10.501, "b": 5.767, "c": 10.278, "β": 106.85}, "magnetic_order": "antiferromagnetic"}, {"method": "vdW-DF-cx", "program": "VASP 6.6.1", "values": {"volume": 14.08, "a": 10.2, "b": 5.694, "c": 10.211, "β": 108.19}, "magnetic_order": "antiferromagnetic"}, {"method": "vdW-DF2", "program": "VASP 6.6.1", "caution": "Some of these results are doubtful; see the notes after them.", "values": {"volume": 16.02, "a": 10.975, "b": 5.826, "c": 10.379, "β": 105.15}, "magnetic_order": "antiferromagnetic"}, {"method": "vdW-DF3-opt2", "program": "VASP 6.6.1", "values": {"volume": 14.3, "a": 10.297, "b": 5.716, "c": 10.191, "β": 107.55}, "magnetic_order": "antiferromagnetic"}], "meta-GGAs": [{"method": "LAK", "program": "VASP 6.6.1", "values": {"volume": 14.66, "a": 10.44, "b": 5.766, "c": 10.217, "β": 107.58}, "magnetic_order": "antiferromagnetic"}, {"method": "MS2", "program": "VASP 6.6.1", "values": {"volume": 14.22, "a": 10.288, "b": 5.715, "c": 10.148, "β": 107.6}, "magnetic_order": "antiferromagnetic"}, {"method": "revTPSS", "program": "VASP 6.6.1", "values": {"volume": 14.19, "a": 10.23, "b": 5.72, "c": 10.205, "β": 108.17}, "magnetic_order": "antiferromagnetic"}, {"method": "r²SCAN", "program": "our DFT code", "values": {"volume": 14.23}, "magnetic_order": "antiferromagnetic", "vCPU_hours": 3.9, "longest_run": "Our DFT code, r²SCAN relaxation (40 atoms, 96 k-points, spin-polarised, 10 steps): 2.4 min on 16 vCPUs (AMD EPYC)"}, {"method": "r²SCAN", "program": "VASP 6.6.1", "values": {"volume": 14.21, "a": 10.279, "b": 5.72, "c": 10.159, "β": 107.93}, "magnetic_order": "antiferromagnetic"}, {"method": "r²SCAN+D3", "program": "our DFT code", "values": {"volume": 14.03}, "magnetic_order": "antiferromagnetic", "vCPU_hours": 4.5, "longest_run": "Our DFT code, r²SCAN+D3 single point with band energies (40 atoms, 96 k-points, bands at 98 k-points, spin-polarised): 2.9 min on 16 vCPUs (AMD EPYC)"}, {"method": "r²SCAN+D4", "program": "our DFT code", "values": {"volume": 14.09}, "magnetic_order": "antiferromagnetic", "vCPU_hours": 3.7, "longest_run": "Our DFT code, r²SCAN+D4 single point with band energies (40 atoms, 96 k-points, bands at 85 k-points, spin-polarised): 2.0 min on 16 vCPUs (AMD EPYC)"}, {"method": "r²SCAN+rVV10", "program": "our DFT code", "values": {"volume": 14.0}, "magnetic_order": "antiferromagnetic", "vCPU_hours": 6.3, "longest_run": "Our DFT code, r²SCAN+rVV10 relaxation (40 atoms, 96 k-points, spin-polarised, 9 steps): 4.0 min on 16 vCPUs (AMD EPYC)"}, {"method": "SCAN", "program": "VASP 6.6.1", "values": {"volume": 14.14, "a": 10.26, "b": 5.714, "c": 10.137, "β": 107.92}, "magnetic_order": "antiferromagnetic"}], "functionals with a Hubbard U": [{"method": "r²SCAN+U", "program": "our DFT code", "values": {"volume": 14.23, "a": 10.282, "b": 5.731, "c": 10.147, "β": 107.89}, "magnetic_order": "antiferromagnetic", "vCPU_hours": 3.4, "longest_run": "Our DFT code, r²SCAN+U single point with band energies (40 atoms, 96 k-points, bands at 59 k-points, spin-polarised): 4.0 min on 16 vCPUs (Intel Xeon)"}], "hybrid functionals": [{"method": "B3LYP", "program": "our DFT code", "caution": "Some of these results are doubtful; see the notes after them.", "values": {"volume": 15.18, "a": 10.808, "b": 5.726, "c": 10.201, "β": 105.84}, "magnetic_order": "antiferromagnetic, undecided", "vCPU_hours": 17, "longest_run": "Our DFT code, B3LYP single point (40 atoms, 12 k-points, spin-polarised): 6.5 min on 32 vCPUs (AMD EPYC)"}, {"method": "HSE06", "program": "our DFT code", "values": {"volume": 14.25}, "magnetic_order": "antiferromagnetic", "vCPU_hours": 22, "longest_run": "Our DFT code, HSE06 single point (40 atoms, 12 k-points, spin-polarised): 17 min on 32 vCPUs (Intel Xeon)"}, {"method": "HSE06+D3", "program": "our DFT code", "values": {"volume": 13.69}, "magnetic_order": "antiferromagnetic", "vCPU_hours": 18, "longest_run": "Our DFT code, HSE06+D3 single point (40 atoms, 12 k-points, spin-polarised): 7.5 min on 32 vCPUs (AMD EPYC)"}, {"method": "HSEsol", "program": "our DFT code", "values": {"volume": 13.73}, "magnetic_order": "antiferromagnetic", "vCPU_hours": 56, "longest_run": "Our DFT code, HSEsol relaxation (40 atoms, 12 k-points, spin-polarised, 7 steps): 27 min on 32 vCPUs (AMD EPYC)"}, {"method": "PBE0", "program": "our DFT code", "values": {"volume": 14.22}, "magnetic_order": "antiferromagnetic", "vCPU_hours": 20, "longest_run": "Our DFT code, PBE0 single point (40 atoms, 12 k-points, spin-polarised): 8.7 min on 32 vCPUs (Intel Xeon)"}, {"method": "r²SCAN0", "program": "our DFT code", "values": {"volume": 13.91}, "magnetic_order": "antiferromagnetic", "vCPU_hours": 17, "longest_run": "Our DFT code, r²SCAN0 single point (40 atoms, 12 k-points, spin-polarised): 6.3 min on 32 vCPUs (AMD EPYC)"}, {"method": "r²SCANh", "program": "our DFT code", "values": {"volume": 14.1}, "magnetic_order": "antiferromagnetic", "vCPU_hours": 26, "longest_run": "Our DFT code, r²SCANh single point (40 atoms, 12 k-points, spin-polarised): 18 min on 32 vCPUs (Intel Xeon)"}]}, "without_a_value": [{"methods": ["r²SCAN in ABINIT"]}, {"methods": ["r²SCAN-L in VASP"], "why": "Our set-up doesn't run it."}, {"methods": ["OFR2 in VASP"], "why": "Our set-up doesn't run it."}], "notes_on_the_results": {"notes_on_several_methods": [{"methods": ["BLYP", "PBE", "revPBE", "RPBE", "BEEF-vdW", "vdW-DF2", "B3LYP"], "note": "Its relaxation moved far from the starting structure, so its bonding may differ from the real crystal's."}, {"methods": ["PBEsol in our DFT code", "r²SCAN in our DFT code", "r²SCAN+D3", "r²SCAN+D4", "r²SCAN+rVV10", "HSE06", "HSE06+D3", "HSEsol", "PBE0", "r²SCAN0", "r²SCANh"], "note": "Its relaxed structure has space group P-1."}]}}